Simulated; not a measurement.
{"formula": "Ca3ZrSi2O9", "space_group": "P2_1/c", "property": "point defect", "of": {"defect": "O vacancy", "site": ["O", "4e", 0.3425, 0.6083, 0.0154]}, "method": {"name": "r²SCAN supercell at one k-point, searched from several starting structures in PBEsol, corrected for its size, and set against HSE06's band edges", "program": "VASP 6.6.1, with our DFT code for the band edges and the permittivity, our DFT code for the search for higher spins, and pydefect 0.10.1 for the correction", "known_error": "Seven anion vacancies' levels were 0.6 eV from measured ones on average; formation energies were 0.5 eV off for Schottky and Frenkel pairs, nearly all in halides, and a like calculation of neutral oxygen vacancies was 0.8 eV off."}, "notes": ["The remaining notes are on the crystal's structure and ground state.", "The gap in r²SCAN is typically 20 to 30% too narrow, by our tests."], "caution": "Some of these results are doubtful; see the notes after them.", "structure": {"cell": {"a": 7.374, "b": 10.181, "c": 10.425, "beta": 91.09}, "sites": [["Ca", "4e", 0.1183, 0.1721, 0.0883], ["Ca", "4e", 0.3646, 0.0788, 0.3871], ["Ca", "4e", 0.3732, 0.6955, 0.4003], ["Zr", "4e", 0.1228, 0.5643, 0.1149], ["Si", "4e", 0.1674, 0.6234, 0.6833], ["Si", "4e", 0.4017, 0.1352, 0.809], ["O", "4e", 0.0856, 0.0047, 0.2532], ["O", "4e", 0.095, 0.111, 0.511], ["O", "4e", 0.1063, 0.7363, 0.2436], ["O", "4e", 0.1418, 0.6191, 0.5308], ["O", "4e", 0.3061, 0.5002, 0.2631], ["O", "4e", 0.3425, 0.6083, 0.0154], ["O", "4e", 0.3557, 0.235, 0.2246], ["O", "4e", 0.3792, 0.1679, 0.9585], ["O", "4e", 0.3834, 0.6063, 0.7265]], "relaxed_in": "r²SCAN", "starting_structure": "a measured one from the Crystallography Open Database"}, "values": {"host_band_gap_eV": 6.33, "stable_charges": null, "transition_levels": [{"charges": "+2/+1", "above_valence_band_eV": 3.84, "below_conduction_band_eV": 2.49}, {"charges": "+1/0", "above_valence_band_eV": 4.84, "below_conduction_band_eV": 1.49}, {"charges": "0/-1", "above_valence_band_eV": 5.57, "below_conduction_band_eV": 0.76}], "formation_energy_with_fermi_level_at_valence_band_top_eV": {"+2": -6.1, "+1": -2.26, "0": 2.58, "-1": 8.15}, "formation_energy_with_fermi_level_in_mid_gap_eV": 0.23, "growth_for_these_energies": {"favours_the_defect": "most", "chemical_potentials_from_elements_at_0_K_eV": {"O": -4.75}, "in_equilibrium_with": ["solid ZrSi from the Materials Project", "solid Ca₂SiO₄ from the Materials Project", "solid Ca₂Zr₇O₁₆ (structure by analogy)"]}, "opposite_growth": {"chemical_potentials_from_elements_at_0_K_eV": {"O": -1.1}, "in_equilibrium_with": ["O₂ gas at 1000 K and 1 bar"], "adds_to_formation_energy_eV": 3.65}, "unpaired_electrons": {"+2": 0, "+1": 1, "0": 0, "-1": 1}, "capture_of_a_carrier": {"charge_before": 1, "captures": "hole", "zero_phonon_line_eV": 3.84, "relaxation_energy_eV": 1.33, "mean_phonon_energy_meV": 56, "huang_rhys_factor": 23.9, "classical_barrier_to_nonradiative_capture_eV": 1.19, "emission_peak_if_radiative_eV": 2.51, "emission_width_at_300_K_eV": 0.72}}, "ground_state": {"method": "r²SCAN", "program": "our DFT code", "energy_above_hull_meV_per_atom": 0, "magnetic_order": "none"}, "notes_on_the_results": {"notes": ["Charges from +2 to −2 were calculated, in a supercell of 120 atoms whose images lie 12.6 Å apart. There, at one mean-value k-point, away from Γ, VASP relaxed 13 defect structures with PBEsol, and then, with r²SCAN, the best at each charge that the defect held. A relaxation stops, often at its first step in the second functional, once it is predicted to gain under 4 meV more in the first or 8 meV in the second, and that gain is counted. One that runs out of steps may have up to 50 meV left. The size correction (after Kumagai and Oba) uses a static permittivity of 10.1 to 12.6 by axis. Of three sites it is on the one that is lowest at a charge of +2, by 1.57 and 1.95 eV in PBEsol. Its other charges were started only there, and on another site its levels may differ. Of the nine sites that O has, only three were calculated.", "Aligned by the mean electrostatic potential, HSE06's valence-band top lies 0.77 eV below r²SCAN's, and its conduction-band bottom 0.36 eV above r²SCAN's, whose gap is 5.21 eV with the supercell's settings. Unless it is said below, a deep level stays put while those edges move, so its depth changes by that edge's shift.", "At a charge of +2, one O atom nearby moves 1.0 Å, to lie between two empty sites, and then has 1 Si at 1.66 Å, 1 Zr at 2.34 Å and 2 Ca at 2.39 to 2.52 Å, while one other O atom moves 0.6 Å towards the site. At a charge of +1, with one unpaired electron and 52% of the atoms' spin on one Zr, its nearest Zr (at first 1.99 Å away) moves about 0.1 Å outwards, and its 3 nearest Ca (at first 2.34 to 2.39 Å away) move about 0.1 Å outwards. At a charge of 0, its nearest Zr (at first 1.99 Å away) moves about 0.05 Å outwards, and its 3 nearest Ca (at first 2.34 to 2.39 Å away) move about 0.05 Å outwards. At a charge of −1, with one unpaired electron and 80% of the atoms' spin on one Zr, its nearest Zr (at first 1.99 Å away) moves by under 0.05 Å on average, and its 3 nearest Ca (at first 2.34 to 2.39 Å away) move by under 0.05 Å on average.", "Where a closed shell's last filled and first empty orbitals lay close in energy and were at least partly localised, our DFT code relaxed it in r²SCAN both without spin and as a triplet. For the charge of −2, where they lay 0.03 eV apart, the triplet was then relaxed in VASP too, and there it lies 0.20 eV lower than the closed shell once the spread carriers have moved with the band edges (0.55 eV lower before), and so takes its place. No state with opposed spins and no net moment was sought.", "At a charge of +1 the defect can capture a hole from the valence-band top, which frees 3.84 eV. The atoms then move, by 3.4 amu^½ Å in mass-weighted distance, and give 1.33 eV to phonons, so the emission peaks at 2.51 eV. Of that relaxation, 0.40 eV is the correction for the cell's size, mostly for the ions' polarisation beyond it. The motion and its forces are only those within the cell. By the forces that set off that motion, the phonons' mean energy is 56 meV, and so the Huang–Rhys factor is 24. That makes the band 0.64 eV wide at half its height in the cold, and 0.72 eV at 300 K. The two states' parabolas cross 1.2 eV up, which is the classical barrier to capture without light. Any error in HSE06's gap passes into these energies. Stiff modes rule the phonons' mean energy, so the Huang–Rhys factor is a lower bound. The hole is taken from its band's edge, though by this method it first traps itself in this crystal, by 0.93 eV, which would lower the zero-phonon line by as much. In our tests in GaN, this method's emission peaks were 0.15 to 0.9 eV too low.", "This method gives each carrier all of its band edge's move from r²SCAN to HSE06, or none of it, though a carrier may really take a part. Carriers in a wide orbital are given all of it, which raises the calculated state by 0.4 eV at a charge of −2, and may be too much. So the energy at a charge of −2 turns on that, and isn't settled. That leaves the list of stable charges unsettled.", "These numbers aren't settled, and are only for information. The charges that came out stable are +2, +1, 0 and −1. With the Fermi level at the valence-band top, the formation energy came out at 14.58 eV at a charge of −2.", "O₂ is taken as no richer than at 1000 K and 1 bar, and all else is at 0 K. With the Fermi level less than 3.05 eV above the valence-band top its energy is below zero, so it would form until it had pushed the Fermi level back.", "By this method, the last electron at a charge of −1 is bound hardly more deeply, if at all, than one that traps itself in the perfect crystal, which gains 1.03 eV with its self-interaction avoided. So it may belong or pass to the host, and that charge may not be stable. Only the nearest neighbours are listed, so longer bonds may be left out. HSE06 often makes so wide a gap too narrow, by a few tenths of an eV or, in the widest, by over 2 eV, so levels may lie further from one edge or both than is given, and one just inside the true gap may be missed. The edges' error also passes into the formation energies of charged states, and of those with a shallow or localised carrier."]}, "run_times": {"this_property": ["Our DFT code, r²SCAN single point (60 atoms, 12 k-points): 11 s on 16 vCPUs (AMD EPYC).", "Our DFT code, HSE06 single point with band energies (60 atoms, 12 k-points, bands at 4 k-points): 5.7 min on 32 vCPUs (AMD EPYC).", "Our DFT code, r²SCAN single point with band energies (60 atoms, 36 k-points, bands at 4 k-points): 20 s on 16 vCPUs (AMD EPYC).", "Our DFT code, r²SCAN DFPT Γ-point phonons, permittivity and Born charges with their ground state (60 atoms, 12 k-points, further k-points of its own for the field's response): 5.7 min on 16 vCPUs (AMD EPYC).", "pydefect, finite-size charge corrections, 18 runs: 2 to 4 s each on 4 vCPUs (AMD EPYC), summing to 45 s.", "Our DFT code, r²SCAN relaxation of a supercell's atoms, to compare its spins (119 atoms, 1 k-point, 3 steps): 1.7 min on 4 vCPUs (AMD EPYC).", "Our DFT code, r²SCAN relaxation of a supercell's atoms, to compare its spins (119 atoms, 1 k-point, spin-polarised, 10 steps): 11 min on 16 vCPUs (Intel Xeon).", "Its runs, timed or not, include those on the perfect crystal, and any on an element, but not those behind its hull of competing phases."]}}